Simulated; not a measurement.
{"formula": "Cs4SrHg3F12", "space_group": "Im-3m", "property": "spin–orbit splittings at the band edges", "method": {"name": "r²SCAN with spin–orbit coupling", "program": "dft", "known_error": "In our tests on 11 semiconductors with no atom heavier than tellurium, r²SCAN's split-off energies were typically 5% under the measured ones (in Carrier and Wei, arXiv:cond-mat/0403409), while its gaps are usually too narrow, and its spin splittings have had only one test against measurement (Sakano et al., arXiv:1205.3005)."}, "notes": ["The bands, and so the gap, were made self-consistent with spin–orbit coupling, with no atom moved.", "The crystal has an inversion, which with time reversal keeps every level twofold, so no band's spins are split.", "The remaining notes are on the crystal's structure and ground state.", "The gap of a halide in r²SCAN is typically 25 to 35% too narrow, by our tests.", "With spin–orbit coupling a gap in r²SCAN is usually too narrow, so it needn't be nearer the real one than the gap without."], "values": {"r²SCAN_gap_without_the_coupling_eV": 2.22, "r²SCAN_gap_with_the_coupling_eV": 2.11, "valence_top_at": "Γ", "conduction_bottom_at": "Γ", "valence_spin_splitting_meV": 0, "valence_spin_splitting_coefficient_α_eV_Å": 0, "conduction_spin_splitting_meV": 0, "conduction_spin_splitting_coefficient_α_eV_Å": 0}, "structure": {"cell": {"a": 9.258}, "sites": [["Cs", "8c", 0.25, 0.25, 0.25], ["Sr", "2a", 0, 0, 0], ["Hg", "6b", 0, 0.5, 0.5], ["F", "12d", 0.25, 0, 0.5], ["F", "12e", 0.2551, 0, 0]], "relaxed_in": "r²SCAN", "starting_structure": "a calculated one from the Alexandria database"}, "ground_state": {"method": "r²SCAN", "program": "dft", "energy_above_hull_meV_per_atom": 12, "magnetic_order": "none"}, "notes_on_the_results": {"notes": ["Without the coupling, neither edge is a threefold level that lies clear of the other bands, so no split-off energy is given."]}, "run_times": {"this_property": ["r²SCAN+SOC single point with band energies (20 atoms, 3×3×3 k-mesh, with a search for the band edges over many further k-points): 11 s on 16 vCPUs (Intel Xeon)."]}}